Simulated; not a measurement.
{"material": "amorphous La₀.₉Zr₀.₁O₁.₅₅ on GaN", "family": "amorphous insulators on GaN and silicon carbide", "design": {"channel": "GaN", "host": "La", "guest": "Zr", "share": 0.1, "nitrogen": 0}, "what": "one periodic stack of amorphous La₀.₉Zr₀.₁O₁.₅₅ and GaN(0001), with two interfaces", "formula": "Ga120La34Zr4H18N120O68", "method": "Quenched from the melt with the learned potential PET-MAD, and partly relaxed in r²SCAN with the channel's inner planes held. The barriers use this stack's line-up, HSE06 edges for the channel, and dielectric-dependent PBE0 edges for the vibrating glass. The channel is two mirrored halves, whose backs are capped with hydrogen and face each other across a gap.", "check_against_measurements": {"summary": "Barriers for holes were compared with 18 photoemission values from three groups, mostly of simple oxides on GaN. A change of insulator within one group's values was 0.63 eV off, against 1.03 eV for predicting no change, but among the metal oxides alone it was hardly better than predicting no change. Barriers for electrons failed the same check (1.6 eV off, no better than no change), and oxynitrides, the interface's own dipole and the other properties are unchecked.", "properties": {"barrier for holes": {"bar": "missed, with an error in a change of 0.63 eV, where 0.5 was allowed and predicting no change gives 1.03", "least_change_taken_as_resolved": "0.65 eV"}}, "failed": {"barrier for electrons": "an error in a change of 1.63 eV, against a bar of 0.50 and 1.60 for predicting no change"}}, "known_limit": "Against 12 measured cases on GaN and SiC, ten of this method's conduction edges were within about 0.8 eV, as often high as low. MgO's was about 3 eV too low, and that of an oxide of Al and Ti 1.5 eV too high. So a change in the barrier for electrons between insulators was no better than predicting none.", "caveats": ["By our own rule, a cell is partly crystallised if its cations' strongest Bragg peak is over half a perfect crystal's. Glassy ones have 0.15 to 0.4 of it, and some lie between.", "The hybrid's gaps of these glasses can miss those of real films by about 2 eV either way. Silica's is 9.9 eV against a measured 8.9 (Afanas'ev and Stesmans, 2000), and MgO's barriers on GaN are 2.3 eV for holes and 0.1 for electrons, against a measured 1.2 and 2.8 (Supardan and colleagues, 2019)."], "against_photoemission": "This very pair wasn't compared. In the check's La₂O₃ on GaN, the barrier for holes is 0.97 eV below one group's measured value. This design may miss by another amount.", "quench_ps": 13.8, "partly_crystallised": false, "strongest_bragg_peak_of_the_cations": 0.316, "barriers_ev": {"electrons": 1.887, "holes": 0.072}, "r2scan_gap_at_one_k_point_ev": 1.87, "largest_force_left_ev_angstrom": 0.091, "structure_from_learned_potential": {"lattice_angstrom": [[9.567, 5.524, 0.0], [-9.567, 5.524, 0.0], [0.0, 0.0, 47.268]], "sites_fractional": [["Ga", 0.0005, 0.4983, 0.5828], ["Ga", 0.1587, 0.8246, 0.5925], ["Ga", 0.0052, 0.0074, 0.5961], ["Ga", 0.1713, 0.3321, 0.592], ["Ga", 0.3305, 0.6616, 0.5947], ["Ga", 0.3362, 0.1606, 0.5939], ["Ga", 0.4909, 0.4935, 0.5962], ["Ga", 0.6705, 0.8309, 0.5968], ["Ga", 0.4981, 0.9932, 0.5942], ["Ga", 0.6662, 0.3364, 0.5945], ["Ga", 0.8335, 0.6688, 0.5846], ["Ga", 0.8358, 0.1676, 0.5956], ["N", 0.1672, 0.6653, 0.5782], ["N", 0.3301, 0.9908, 0.58], ["N", 0.1715, 0.1652, 0.5796], ["N", 0.3341, 0.5005, 0.5793], ["N", 0.5021, 0.8283, 0.5814], ["N", 0.4991, 0.3321, 0.5806], ["N", 0.6624, 0.6612, 0.5807], ["N", 0.8341, 0.9998, 0.5816], ["N", 0.6655, 0.1664, 0.5817], ["N", 0.8335, 0.5005, 0.5784], ["N", 0.9992, 0.8373, 0.5796], ["N", 0.0006, 0.3309, 0.5791], ["Ga", 0.1702, 0.6694, 0.537], ["Ga", 0.3341, 0.9999, 0.5387], ["Ga", 0.1676, 0.166, 0.5387], ["Ga", 0.3339, 0.5005, 0.5386], ["Ga", 0.5007, 0.8329, 0.5396], ["Ga", 0.4992, 0.3334, 0.5392], ["Ga", 0.6625, 0.6661, 0.5383], ["Ga", 0.8332, 0.9994, 0.5398], ["Ga", 0.6664, 0.1661, 0.5396], ["Ga", 0.8308, 0.4982, 0.5361], ["Ga", 0.0024, 0.837, 0.5376], ["Ga", 0.9999, 0.3295, 0.5372], ["N", 0.0, 0.5, 0.5251], ["N", 0.1667, 0.8333, 0.5251], ["N", 0.0, 0.0, 0.5251], ["N", 0.1667, 0.3333, 0.5251], ["N", 0.3333, 0.6667, 0.5251], ["N", 0.3333, 0.1667, 0.5251], ["N", 0.5, 0.5, 0.5251], ["N", 0.6667, 0.8333, 0.5251], ["N", 0.5, 0.0, 0.5251], ["N", 0.6667, 0.3333, 0.5251], ["N", 0.8333, 0.6667, 0.5251], ["N", 0.8333, 0.1667, 0.5251], ["Ga", 0.0, 0.5, 0.4837], ["Ga", 0.1667, 0.8333, 0.4837], ["Ga", 0.0, 0.0, 0.4837], ["Ga", 0.1667, 0.3333, 0.4837], ["Ga", 0.3333, 0.6667, 0.4837], ["Ga", 0.3333, 0.1667, 0.4837], ["Ga", 0.5, 0.5, 0.4837], ["Ga", 0.6667, 0.8333, 0.4837], ["Ga", 0.5, 0.0, 0.4837], ["Ga", 0.6667, 0.3333, 0.4837], ["Ga", 0.8333, 0.6667, 0.4837], ["Ga", 0.8333, 0.1667, 0.4837], ["N", 0.1667, 0.6667, 0.4702], ["N", 0.3333, 1.0, 0.4702], ["N", 0.1667, 0.1667, 0.4702], ["N", 0.3333, 0.5, 0.4702], ["N", 0.5, 0.8333, 0.4702], ["N", 0.5, 0.3333, 0.4702], ["N", 0.6667, 0.6667, 0.4702], ["N", 0.8333, 1.0, 0.4702], ["N", 0.6667, 0.1667, 0.4702], ["N", 0.8333, 0.5, 0.4702], ["N", 0.0, 0.8333, 0.4702], ["N", 1.0, 0.3333, 0.4702], ["Ga", 0.1667, 0.6667, 0.4288], ["Ga", 0.3333, 1.0, 0.4288], ["Ga", 0.1667, 0.1667, 0.4288], ["Ga", 0.3333, 0.5, 0.4288], ["Ga", 0.5, 0.8333, 0.4288], ["Ga", 0.5, 0.3333, 0.4288], ["Ga", 0.6667, 0.6667, 0.4288], ["Ga", 0.8333, 1.0, 0.4288], ["Ga", 0.6667, 0.1667, 0.4288], ["Ga", 0.8333, 0.5, 0.4288], ["Ga", 0.0, 0.8333, 0.4288], ["Ga", 1.0, 0.3333, 0.4288], ["N", 0.0, 0.5, 0.4152], ["N", 0.1667, 0.8333, 0.4152], ["N", 0.0, 0.0, 0.4152], ["N", 0.1667, 0.3333, 0.4152], ["N", 0.3333, 0.6667, 0.4152], ["N", 0.3333, 0.1667, 0.4152], ["N", 0.5, 0.5, 0.4152], ["N", 0.6667, 0.8333, 0.4152], ["N", 0.5, 0.0, 0.4152], ["N", 0.6667, 0.3333, 0.4152], ["N", 0.8333, 0.6667, 0.4152], ["N", 0.8333, 0.1667, 0.4152], ["Ga", 0.0, 0.5, 0.3738], ["Ga", 0.1667, 0.8333, 0.3738], ["Ga", 0.0, 0.0, 0.3738], ["Ga", 0.1667, 0.3333, 0.3738], ["Ga", 0.3333, 0.6667, 0.3738], ["Ga", 0.3333, 0.1667, 0.3738], ["Ga", 0.5, 0.5, 0.3738], ["Ga", 0.6667, 0.8333, 0.3738], ["Ga", 0.5, 0.0, 0.3738], ["Ga", 0.6667, 0.3333, 0.3738], ["Ga", 0.8333, 0.6667, 0.3738], ["Ga", 0.8333, 0.1667, 0.3738], ["N", 0.1667, 0.6667, 0.3603], ["N", 0.3333, 1.0, 0.3603], ["N", 0.1667, 0.1667, 0.3603], ["N", 0.3333, 0.5, 0.3603], ["N", 0.5, 0.8333, 0.3603], ["N", 0.5, 0.3333, 0.3603], ["N", 0.6667, 0.6667, 0.3603], ["N", 0.8333, 1.0, 0.3603], ["N", 0.6667, 0.1667, 0.3603], ["N", 0.8333, 0.5, 0.3603], ["N", 0.0, 0.8333, 0.3603], ["N", 1.0, 0.3333, 0.3603], ["H", 0.3333, 1.0, 0.3387], ["H", 0.1667, 0.1667, 0.3387], ["H", 0.3333, 0.5, 0.3387], ["H", 0.5, 0.8333, 0.3387], ["H", 0.6667, 0.6667, 0.3387], ["H", 0.6667, 0.1667, 0.3387], ["H", 0.8333, 0.5, 0.3387], ["H", 0.0, 0.8333, 0.3387], ["H", 1.0, 0.3333, 0.3387], ["Ga", 0.9918, 0.4935, 0.996], ["Ga", 0.1794, 0.8337, 0.999], ["Ga", 0.0036, 0.0008, 0.9985], ["Ga", 0.1688, 0.334, 0.9987], ["Ga", 0.3292, 0.6612, 0.996], ["Ga", 0.3309, 0.1661, 0.0001], ["Ga", 0.5053, 0.511, 0.0006], ["Ga", 0.6693, 0.8478, 0.9999], ["Ga", 0.4979, 0.9957, 0.0095], ["Ga", 0.6584, 0.3356, 0.998], ["Ga", 0.8326, 0.6659, 0.9975], ["Ga", 0.8321, 0.1679, 0.0135], ["N", 0.1618, 0.6584, 0.0117], ["N", 0.3352, 0.0029, 0.0153], ["N", 0.1652, 0.1666, 0.0136], ["N", 0.3325, 0.5007, 0.0131], ["N", 0.4938, 0.8268, 0.014], ["N", 0.4963, 0.3368, 0.0136], ["N", 0.6741, 0.6797, 0.013], ["N", 0.8386, 0.0029, 0.0156], ["N", 0.6634, 0.1688, 0.014], ["N", 0.8289, 0.4972, 0.0119], ["N", 0.0057, 0.8326, 0.0112], ["N", 0.0012, 0.3354, 0.0138], ["Ga", 0.1663, 0.6654, 0.0535], ["Ga", 0.3303, 0.0002, 0.0565], ["Ga", 0.1661, 0.1668, 0.0546], ["Ga", 0.3336, 0.5004, 0.0543], ["Ga", 0.4986, 0.8286, 0.0558], ["Ga", 0.4991, 0.334, 0.0547], ["Ga", 0.6684, 0.6677, 0.0545], ["Ga", 0.8344, 0.9959, 0.0567], ["Ga", 0.6644, 0.1691, 0.0574], ["Ga", 0.8336, 0.5004, 0.0537], ["Ga", 0.0006, 0.8326, 0.0536], ["Ga", 0.0059, 0.3393, 0.0559], ["N", 0.0, 0.5, 0.0685], ["N", 0.1667, 0.8333, 0.0685], ["N", 0.0, 0.0, 0.0685], ["N", 0.1667, 0.3333, 0.0685], ["N", 0.3333, 0.6667, 0.0685], ["N", 0.3333, 0.1667, 0.0685], ["N", 0.5, 0.5, 0.0685], ["N", 0.6667, 0.8333, 0.0685], ["N", 0.5, 0.0, 0.0685], ["N", 0.6667, 0.3333, 0.0685], ["N", 0.8333, 0.6667, 0.0685], ["N", 0.8333, 0.1667, 0.0685], ["Ga", 0.0, 0.5, 0.1099], ["Ga", 0.1667, 0.8333, 0.1099], ["Ga", 0.0, 0.0, 0.1099], ["Ga", 0.1667, 0.3333, 0.1099], ["Ga", 0.3333, 0.6667, 0.1099], ["Ga", 0.3333, 0.1667, 0.1099], ["Ga", 0.5, 0.5, 0.1099], ["Ga", 0.6667, 0.8333, 0.1099], ["Ga", 0.5, 0.0, 0.1099], ["Ga", 0.6667, 0.3333, 0.1099], ["Ga", 0.8333, 0.6667, 0.1099], ["Ga", 0.8333, 0.1667, 0.1099], ["N", 0.1667, 0.6667, 0.1234], ["N", 0.3333, 1.0, 0.1234], ["N", 0.1667, 0.1667, 0.1234], ["N", 0.3333, 0.5, 0.1234], ["N", 0.5, 0.8333, 0.1234], ["N", 0.5, 0.3333, 0.1234], ["N", 0.6667, 0.6667, 0.1234], ["N", 0.8333, 1.0, 0.1234], ["N", 0.6667, 0.1667, 0.1234], ["N", 0.8333, 0.5, 0.1234], ["N", 0.0, 0.8333, 0.1234], ["N", 1.0, 0.3333, 0.1234], ["Ga", 0.1667, 0.6667, 0.1648], ["Ga", 0.3333, 1.0, 0.1648], ["Ga", 0.1667, 0.1667, 0.1648], ["Ga", 0.3333, 0.5, 0.1648], ["Ga", 0.5, 0.8333, 0.1648], ["Ga", 0.5, 0.3333, 0.1648], ["Ga", 0.6667, 0.6667, 0.1648], ["Ga", 0.8333, 1.0, 0.1648], ["Ga", 0.6667, 0.1667, 0.1648], ["Ga", 0.8333, 0.5, 0.1648], ["Ga", 0.0, 0.8333, 0.1648], ["Ga", 1.0, 0.3333, 0.1648], ["N", 0.0, 0.5, 0.1784], ["N", 0.1667, 0.8333, 0.1784], ["N", 0.0, 0.0, 0.1784], ["N", 0.1667, 0.3333, 0.1784], ["N", 0.3333, 0.6667, 0.1784], ["N", 0.3333, 0.1667, 0.1784], ["N", 0.5, 0.5, 0.1784], ["N", 0.6667, 0.8333, 0.1784], ["N", 0.5, 0.0, 0.1784], ["N", 0.6667, 0.3333, 0.1784], ["N", 0.8333, 0.6667, 0.1784], ["N", 0.8333, 0.1667, 0.1784], ["Ga", 0.0, 0.5, 0.2198], ["Ga", 0.1667, 0.8333, 0.2198], ["Ga", 0.0, 0.0, 0.2198], ["Ga", 0.1667, 0.3333, 0.2198], ["Ga", 0.3333, 0.6667, 0.2198], ["Ga", 0.3333, 0.1667, 0.2198], ["Ga", 0.5, 0.5, 0.2198], ["Ga", 0.6667, 0.8333, 0.2198], ["Ga", 0.5, 0.0, 0.2198], ["Ga", 0.6667, 0.3333, 0.2198], ["Ga", 0.8333, 0.6667, 0.2198], ["Ga", 0.8333, 0.1667, 0.2198], ["N", 0.1667, 0.6667, 0.2333], ["N", 0.3333, 1.0, 0.2333], ["N", 0.1667, 0.1667, 0.2333], ["N", 0.3333, 0.5, 0.2333], ["N", 0.5, 0.8333, 0.2333], ["N", 0.5, 0.3333, 0.2333], ["N", 0.6667, 0.6667, 0.2333], ["N", 0.8333, 1.0, 0.2333], ["N", 0.6667, 0.1667, 0.2333], ["N", 0.8333, 0.5, 0.2333], ["N", 0.0, 0.8333, 0.2333], ["N", 1.0, 0.3333, 0.2333], ["H", 0.3333, 1.0, 0.2549], ["H", 0.1667, 0.1667, 0.2549], ["H", 0.3333, 0.5, 0.2549], ["H", 0.5, 0.8333, 0.2549], ["H", 0.6667, 0.6667, 0.2549], ["H", 0.6667, 0.1667, 0.2549], ["H", 0.8333, 0.5, 0.2549], ["H", 0.0, 0.8333, 0.2549], ["H", 1.0, 0.3333, 0.2549], ["O", 0.4476, 0.2248, 0.9079], ["O", 0.2616, 0.0778, 0.7822], ["O", 0.9173, 0.4593, 0.6881], ["O", 0.2497, 0.1816, 0.8504], ["O", 0.2588, 0.2199, 0.7133], ["O", 0.2348, 0.5196, 0.6952], ["O", 0.259, 0.9102, 0.8372], ["O", 0.1972, 0.994, 0.6802], ["Zr", 0.4783, 0.8187, 0.8695], ["La", 0.3993, 0.4424, 0.8623], ["O", 0.86, 0.2359, 0.83], ["La", 0.0229, 0.7246, 0.6992], ["Zr", 0.0354, 0.3819, 0.7192], ["O", 0.151, 0.3503, 0.7498], ["O", 0.3478, 0.1349, 0.6326], ["La", 0.7933, 0.0197, 0.8118], ["La", 0.3755, 0.3476, 0.9384], ["O", 0.8487, 0.2637, 0.74], ["La", 0.8962, 0.1623, 0.951], ["O", 0.0791, 0.573, 0.7361], ["O", 0.6809, 0.9209, 0.9641], ["La", 0.0916, 0.9781, 0.819], ["O", 0.5047, 0.3016, 0.7503], ["O", 0.9561, 0.1852, 0.9055], ["La", 0.6699, 0.1828, 0.6581], ["La", 0.0738, 0.0896, 0.7494], ["O", 0.0324, 0.0309, 0.6339], ["La", 0.4315, 0.3247, 0.7945], ["O", 0.8586, 0.632, 0.7389], ["La", 0.6754, 0.743, 0.9355], ["La", 0.4126, 0.9724, 0.7966], ["O", 0.6304, 0.5579, 0.9005], ["La", 0.7214, 0.3903, 0.7288], ["O", 0.8681, 0.9763, 0.7245], ["O", 0.2938, 0.6466, 0.6324], ["La", 0.7612, 0.724, 0.8662], ["O", 0.2657, 0.4002, 0.9015], ["La", 0.7541, 0.1329, 0.8813], ["La", 0.0448, 0.8334, 0.9384], ["O", 0.9104, 0.9745, 0.8488], ["La", 0.6805, 0.0309, 0.7287], ["O", 0.8498, 0.7619, 0.6834], ["O", 0.2869, 0.7183, 0.7831], ["La", 0.3629, 0.0821, 0.7235], ["O", 0.1871, 0.938, 0.8938], ["La", 0.7619, 0.4316, 0.9236], ["La", 0.0696, 0.0814, 0.8873], ["La", 0.6867, 0.5645, 0.6571], ["O", 0.1259, 0.7893, 0.6308], ["O", 0.6412, 0.8525, 0.8929], ["La", 0.3163, 0.7309, 0.7312], ["O", 0.6836, 0.8096, 0.6352], ["O", 0.9621, 0.4436, 0.9579], ["O", 0.3306, 0.6489, 0.9576], ["O", 0.5907, 0.1763, 0.7037], ["O", 0.3181, 0.1418, 0.9619], ["O", 0.9393, 0.8586, 0.7802], ["La", 0.7333, 0.7503, 0.7439], ["O", 0.9774, 0.9946, 0.96], ["O", 0.6687, 0.9856, 0.6803], ["O", 0.493, 0.9931, 0.8898], ["O", 0.6163, 0.3075, 0.9605], ["La", 0.7631, 0.3948, 0.8297], ["La", 0.0739, 0.3762, 0.797], ["O", 0.2993, 0.4442, 0.8153], ["La", 0.428, 0.1293, 0.8641], ["O", 0.163, 0.8574, 0.7356], ["O", 0.0184, 0.1431, 0.793], ["O", 0.2707, 0.6871, 0.8772], ["Zr", 0.1308, 0.7628, 0.8719], ["La", 0.2282, 0.2167, 0.6617], ["O", 0.0202, 0.25, 0.6859], ["O", 0.8962, 0.8547, 0.9042], ["O", 0.5392, 0.1976, 0.8156], ["La", 0.0796, 0.4479, 0.6534], ["O", 0.5152, 0.5559, 0.7673], ["La", 0.4615, 0.6757, 0.8002], ["O", 0.8312, 0.6589, 0.958], ["Zr", 0.2872, 0.9355, 0.6514], ["O", 0.7009, 0.3823, 0.6319], ["O", 0.3239, 0.8369, 0.6845], ["O", 0.5223, 0.678, 0.8484], ["La", 0.8701, 0.9799, 0.6694], ["O", 0.1722, 0.3368, 0.6301], ["O", 0.9682, 0.7228, 0.8461], ["O", 0.4823, 0.4944, 0.6347], ["La", 0.0336, 0.698, 0.7739], ["O", 0.722, 0.1847, 0.9266], ["O", 0.6546, 0.8775, 0.7746], ["La", 0.4665, 0.0707, 0.9382], ["O", 0.5515, 0.9292, 0.8328], ["O", 0.5886, 0.4683, 0.6983], ["La", 0.4784, 0.7578, 0.6643], ["O", 0.1517, 0.3256, 0.9599], ["O", 0.4632, 0.9685, 0.7485], ["La", 0.4007, 0.4538, 0.7239], ["O", 0.5218, 0.7234, 0.7148], ["O", 0.8569, 0.2015, 0.6334], ["O", 0.0176, 0.6362, 0.9052], ["O", 0.484, 0.976, 0.6337], ["O", 0.9395, 0.4879, 0.7958], ["O", 0.5859, 0.4614, 0.8322], ["La", 0.1695, 0.5281, 0.9268], ["O", 0.526, 0.5422, 0.9625], ["O", 0.7176, 0.3176, 0.8756], ["O", 0.2368, 0.8556, 0.9618]]}, "structure_after_r2scan": {"lattice_angstrom": [[9.567, 5.524, 0.0], [-9.567, 5.524, 0.0], [0.0, 0.0, 47.268]], "sites_fractional": [["Ga", 0.0007, 0.4994, 0.5836], ["Ga", 0.1596, 0.8258, 0.5925], ["Ga", 0.0039, 0.0062, 0.5959], ["Ga", 0.1734, 0.3317, 0.5923], ["Ga", 0.33, 0.6618, 0.5943], ["Ga", 0.3351, 0.1611, 0.595], ["Ga", 0.4935, 0.4975, 0.5968], ["Ga", 0.6697, 0.8331, 0.596], ["Ga", 0.4987, 0.9946, 0.595], ["Ga", 0.6641, 0.3329, 0.5952], ["Ga", 0.8332, 0.6691, 0.5861], ["Ga", 0.8365, 0.169, 0.5954], ["N", 0.1669, 0.6662, 0.5779], ["N", 0.3309, 0.9927, 0.5802], ["N", 0.1713, 0.1645, 0.5796], ["N", 0.3353, 0.5009, 0.5792], ["N", 0.5007, 0.8296, 0.581], ["N", 0.4986, 0.3328, 0.5812], ["N", 0.6636, 0.6632, 0.5804], ["N", 0.8349, 0.0017, 0.5811], ["N", 0.6658, 0.166, 0.5813], ["N", 0.8323, 0.4998, 0.579], ["N", 0.9989, 0.8365, 0.5795], ["N", 0.0032, 0.333, 0.5791], ["Ga", 0.17, 0.6693, 0.5371], ["Ga", 0.3343, 0.0003, 0.5392], ["Ga", 0.1678, 0.1659, 0.539], ["Ga", 0.3342, 0.5005, 0.5389], ["Ga", 0.5005, 0.8333, 0.5397], ["Ga", 0.4987, 0.3334, 0.5399], ["Ga", 0.6629, 0.6661, 0.5387], ["Ga", 0.8334, 0.9999, 0.5399], ["Ga", 0.6661, 0.1659, 0.5398], ["Ga", 0.8306, 0.4984, 0.5368], ["Ga", 0.0018, 0.8365, 0.5381], ["Ga", 0.0004, 0.33, 0.5377], ["N", 0.0, 0.5, 0.5251], ["N", 0.1667, 0.8333, 0.5251], ["N", 0.0, 0.0, 0.5251], ["N", 0.1667, 0.3333, 0.5251], ["N", 0.3333, 0.6667, 0.5251], ["N", 0.3333, 0.1667, 0.5251], ["N", 0.5, 0.5, 0.5251], ["N", 0.6667, 0.8333, 0.5251], ["N", 0.5, 0.0, 0.5251], ["N", 0.6667, 0.3333, 0.5251], ["N", 0.8333, 0.6667, 0.5251], ["N", 0.8333, 0.1667, 0.5251], ["Ga", 0.0, 0.5, 0.4837], ["Ga", 0.1667, 0.8333, 0.4837], ["Ga", 0.0, 0.0, 0.4837], ["Ga", 0.1667, 0.3333, 0.4837], ["Ga", 0.3333, 0.6667, 0.4837], ["Ga", 0.3333, 0.1667, 0.4837], ["Ga", 0.5, 0.5, 0.4837], ["Ga", 0.6667, 0.8333, 0.4837], ["Ga", 0.5, 0.0, 0.4837], ["Ga", 0.6667, 0.3333, 0.4837], ["Ga", 0.8333, 0.6667, 0.4837], ["Ga", 0.8333, 0.1667, 0.4837], ["N", 0.1667, 0.6667, 0.4702], ["N", 0.3333, 1.0, 0.4702], ["N", 0.1667, 0.1667, 0.4702], ["N", 0.3333, 0.5, 0.4702], ["N", 0.5, 0.8333, 0.4702], ["N", 0.5, 0.3333, 0.4702], ["N", 0.6667, 0.6667, 0.4702], ["N", 0.8333, 1.0, 0.4702], ["N", 0.6667, 0.1667, 0.4702], ["N", 0.8333, 0.5, 0.4702], ["N", 0.0, 0.8333, 0.4702], ["N", 1.0, 0.3333, 0.4702], ["Ga", 0.1667, 0.6667, 0.4288], ["Ga", 0.3333, 1.0, 0.4288], ["Ga", 0.1667, 0.1667, 0.4288], ["Ga", 0.3333, 0.5, 0.4288], ["Ga", 0.5, 0.8333, 0.4288], ["Ga", 0.5, 0.3333, 0.4288], ["Ga", 0.6667, 0.6667, 0.4288], ["Ga", 0.8333, 1.0, 0.4288], ["Ga", 0.6667, 0.1667, 0.4288], ["Ga", 0.8333, 0.5, 0.4288], ["Ga", 0.0, 0.8333, 0.4288], ["Ga", 1.0, 0.3333, 0.4288], ["N", 0.0, 0.5, 0.4152], ["N", 0.1667, 0.8333, 0.4152], ["N", 0.0, 0.0, 0.4152], ["N", 0.1667, 0.3333, 0.4152], ["N", 0.3333, 0.6667, 0.4152], ["N", 0.3333, 0.1667, 0.4152], ["N", 0.5, 0.5, 0.4152], ["N", 0.6667, 0.8333, 0.4152], ["N", 0.5, 0.0, 0.4152], ["N", 0.6667, 0.3333, 0.4152], ["N", 0.8333, 0.6667, 0.4152], ["N", 0.8333, 0.1667, 0.4152], ["Ga", 0.0, 0.5, 0.3738], ["Ga", 0.1667, 0.8333, 0.3738], ["Ga", 0.0, 0.0, 0.3738], ["Ga", 0.1667, 0.3333, 0.3738], ["Ga", 0.3333, 0.6667, 0.3738], ["Ga", 0.3333, 0.1667, 0.3738], ["Ga", 0.5, 0.5, 0.3738], ["Ga", 0.6667, 0.8333, 0.3738], ["Ga", 0.5, 0.0, 0.3738], ["Ga", 0.6667, 0.3333, 0.3738], ["Ga", 0.8333, 0.6667, 0.3738], ["Ga", 0.8333, 0.1667, 0.3738], ["N", 0.1667, 0.6667, 0.3603], ["N", 0.3333, 1.0, 0.3603], ["N", 0.1667, 0.1667, 0.3603], ["N", 0.3333, 0.5, 0.3603], ["N", 0.5, 0.8333, 0.3603], ["N", 0.5, 0.3333, 0.3603], ["N", 0.6667, 0.6667, 0.3603], ["N", 0.8333, 1.0, 0.3603], ["N", 0.6667, 0.1667, 0.3603], ["N", 0.8333, 0.5, 0.3603], ["N", 0.0, 0.8333, 0.3603], ["N", 1.0, 0.3333, 0.3603], ["H", 0.3333, 1.0, 0.3387], ["H", 0.1667, 0.1667, 0.3387], ["H", 0.3333, 0.5, 0.3387], ["H", 0.5, 0.8333, 0.3387], ["H", 0.6667, 0.6667, 0.3387], ["H", 0.6667, 0.1667, 0.3387], ["H", 0.8333, 0.5, 0.3387], ["H", 0.0, 0.8333, 0.3387], ["H", 1.0, 0.3333, 0.3387], ["Ga", 0.9903, 0.4933, 0.9965], ["Ga", 0.1759, 0.8321, 0.9982], ["Ga", 0.0033, 0.0032, 0.998], ["Ga", 0.1679, 0.335, 0.9983], ["Ga", 0.3322, 0.6633, 0.9965], ["Ga", 0.331, 0.1679, 0.9995], ["Ga", 0.5023, 0.5075, 0.0008], ["Ga", 0.6697, 0.8493, 0.0], ["Ga", 0.4992, 0.9961, 0.0083], ["Ga", 0.6575, 0.3359, 0.9981], ["Ga", 0.8307, 0.6669, 0.9976], ["Ga", 0.8319, 0.1665, 0.0121], ["N", 0.1623, 0.6591, 0.0118], ["N", 0.335, 0.0019, 0.0144], ["N", 0.1652, 0.168, 0.0135], ["N", 0.3313, 0.5007, 0.0135], ["N", 0.495, 0.8284, 0.0147], ["N", 0.496, 0.3359, 0.0142], ["N", 0.6714, 0.679, 0.013], ["N", 0.8392, 0.0029, 0.0159], ["N", 0.6641, 0.1691, 0.0143], ["N", 0.828, 0.4983, 0.0123], ["N", 0.0048, 0.8342, 0.0113], ["N", 1.0, 0.3351, 0.014], ["Ga", 0.1663, 0.6654, 0.0532], ["Ga", 0.3305, 0.0002, 0.0556], ["Ga", 0.166, 0.167, 0.0542], ["Ga", 0.3332, 0.5002, 0.0542], ["Ga", 0.4985, 0.8292, 0.0557], ["Ga", 0.4989, 0.3338, 0.0546], ["Ga", 0.668, 0.6679, 0.0541], ["Ga", 0.8346, 0.9966, 0.0565], ["Ga", 0.6647, 0.169, 0.0568], ["Ga", 0.8333, 0.5005, 0.0536], ["Ga", 0.0005, 0.833, 0.0532], ["Ga", 0.0052, 0.3385, 0.0555], ["N", 0.0, 0.5, 0.0685], ["N", 0.1667, 0.8333, 0.0685], ["N", 0.0, 0.0, 0.0685], ["N", 0.1667, 0.3333, 0.0685], ["N", 0.3333, 0.6667, 0.0685], ["N", 0.3333, 0.1667, 0.0685], ["N", 0.5, 0.5, 0.0685], ["N", 0.6667, 0.8333, 0.0685], ["N", 0.5, 0.0, 0.0685], ["N", 0.6667, 0.3333, 0.0685], ["N", 0.8333, 0.6667, 0.0685], ["N", 0.8333, 0.1667, 0.0685], ["Ga", 0.0, 0.5, 0.1099], ["Ga", 0.1667, 0.8333, 0.1099], ["Ga", 0.0, 0.0, 0.1099], ["Ga", 0.1667, 0.3333, 0.1099], ["Ga", 0.3333, 0.6667, 0.1099], ["Ga", 0.3333, 0.1667, 0.1099], ["Ga", 0.5, 0.5, 0.1099], ["Ga", 0.6667, 0.8333, 0.1099], ["Ga", 0.5, 0.0, 0.1099], ["Ga", 0.6667, 0.3333, 0.1099], ["Ga", 0.8333, 0.6667, 0.1099], ["Ga", 0.8333, 0.1667, 0.1099], ["N", 0.1667, 0.6667, 0.1234], ["N", 0.3333, 1.0, 0.1234], ["N", 0.1667, 0.1667, 0.1234], ["N", 0.3333, 0.5, 0.1234], ["N", 0.5, 0.8333, 0.1234], ["N", 0.5, 0.3333, 0.1234], ["N", 0.6667, 0.6667, 0.1234], ["N", 0.8333, 1.0, 0.1234], ["N", 0.6667, 0.1667, 0.1234], ["N", 0.8333, 0.5, 0.1234], ["N", 0.0, 0.8333, 0.1234], ["N", 1.0, 0.3333, 0.1234], ["Ga", 0.1667, 0.6667, 0.1648], ["Ga", 0.3333, 1.0, 0.1648], ["Ga", 0.1667, 0.1667, 0.1648], ["Ga", 0.3333, 0.5, 0.1648], ["Ga", 0.5, 0.8333, 0.1648], ["Ga", 0.5, 0.3333, 0.1648], ["Ga", 0.6667, 0.6667, 0.1648], ["Ga", 0.8333, 1.0, 0.1648], ["Ga", 0.6667, 0.1667, 0.1648], ["Ga", 0.8333, 0.5, 0.1648], ["Ga", 0.0, 0.8333, 0.1648], ["Ga", 1.0, 0.3333, 0.1648], ["N", 0.0, 0.5, 0.1784], ["N", 0.1667, 0.8333, 0.1784], ["N", 0.0, 0.0, 0.1784], ["N", 0.1667, 0.3333, 0.1784], ["N", 0.3333, 0.6667, 0.1784], ["N", 0.3333, 0.1667, 0.1784], ["N", 0.5, 0.5, 0.1784], ["N", 0.6667, 0.8333, 0.1784], ["N", 0.5, 0.0, 0.1784], ["N", 0.6667, 0.3333, 0.1784], ["N", 0.8333, 0.6667, 0.1784], ["N", 0.8333, 0.1667, 0.1784], ["Ga", 0.0, 0.5, 0.2198], ["Ga", 0.1667, 0.8333, 0.2198], ["Ga", 0.0, 0.0, 0.2198], ["Ga", 0.1667, 0.3333, 0.2198], ["Ga", 0.3333, 0.6667, 0.2198], ["Ga", 0.3333, 0.1667, 0.2198], ["Ga", 0.5, 0.5, 0.2198], ["Ga", 0.6667, 0.8333, 0.2198], ["Ga", 0.5, 0.0, 0.2198], ["Ga", 0.6667, 0.3333, 0.2198], ["Ga", 0.8333, 0.6667, 0.2198], ["Ga", 0.8333, 0.1667, 0.2198], ["N", 0.1667, 0.6667, 0.2333], ["N", 0.3333, 1.0, 0.2333], ["N", 0.1667, 0.1667, 0.2333], ["N", 0.3333, 0.5, 0.2333], ["N", 0.5, 0.8333, 0.2333], ["N", 0.5, 0.3333, 0.2333], ["N", 0.6667, 0.6667, 0.2333], ["N", 0.8333, 1.0, 0.2333], ["N", 0.6667, 0.1667, 0.2333], ["N", 0.8333, 0.5, 0.2333], ["N", 0.0, 0.8333, 0.2333], ["N", 1.0, 0.3333, 0.2333], ["H", 0.3333, 1.0, 0.2549], ["H", 0.1667, 0.1667, 0.2549], ["H", 0.3333, 0.5, 0.2549], ["H", 0.5, 0.8333, 0.2549], ["H", 0.6667, 0.6667, 0.2549], ["H", 0.6667, 0.1667, 0.2549], ["H", 0.8333, 0.5, 0.2549], ["H", 0.0, 0.8333, 0.2549], ["H", 1.0, 0.3333, 0.2549], ["O", 0.4208, 0.2077, 0.9069], ["O", 0.2298, 0.0657, 0.7803], ["O", 0.909, 0.4231, 0.6866], ["O", 0.1963, 0.1595, 0.8494], ["O", 0.2571, 0.208, 0.7145], ["O", 0.2172, 0.4984, 0.6936], ["O", 0.201, 0.8793, 0.834], ["O", 0.1897, 0.9809, 0.6806], ["Zr", 0.4459, 0.8042, 0.8688], ["La", 0.3183, 0.4151, 0.858], ["O", 0.827, 0.2306, 0.8272], ["La", 0.0171, 0.7098, 0.6978], ["Zr", 0.0222, 0.3611, 0.7166], ["O", 0.1433, 0.3363, 0.7475], ["O", 0.3413, 0.1317, 0.6333], ["La", 0.7538, 0.0075, 0.8107], ["La", 0.3665, 0.3504, 0.9352], ["O", 0.852, 0.2373, 0.7425], ["La", 0.8937, 0.1688, 0.9482], ["O", 0.0611, 0.544, 0.7367], ["O", 0.6803, 0.9288, 0.9652], ["La", 0.0498, 0.9617, 0.8153], ["O", 0.5088, 0.2675, 0.7576], ["O", 0.9344, 0.1746, 0.9024], ["La", 0.6856, 0.1845, 0.6617], ["La", 0.0534, 0.0781, 0.7466], ["O", 0.0257, 0.0228, 0.6335], ["La", 0.4022, 0.3086, 0.7944], ["O", 0.8549, 0.6211, 0.7349], ["La", 0.6487, 0.7344, 0.9357], ["La", 0.3792, 0.9614, 0.7962], ["O", 0.6089, 0.5391, 0.9054], ["La", 0.7243, 0.3736, 0.7372], ["O", 0.8478, 0.9417, 0.7222], ["O", 0.2876, 0.6439, 0.6315], ["La", 0.6976, 0.6758, 0.8656], ["O", 0.2612, 0.4336, 0.9028], ["La", 0.7296, 0.1424, 0.8798], ["La", 0.0317, 0.836, 0.9373], ["O", 0.8515, 0.93, 0.8451], ["La", 0.6663, 0.0062, 0.7292], ["O", 0.8482, 0.7386, 0.6773], ["O", 0.2561, 0.7036, 0.7828], ["La", 0.362, 0.0741, 0.7244], ["O", 0.143, 0.9173, 0.8899], ["La", 0.7585, 0.4434, 0.9239], ["La", 0.003, 0.0336, 0.8831], ["La", 0.6679, 0.5303, 0.6616], ["O", 0.1279, 0.7887, 0.6304], ["O", 0.5964, 0.8167, 0.8931], ["La", 0.3001, 0.7171, 0.7313], ["O", 0.6791, 0.8201, 0.6339], ["O", 0.9593, 0.4444, 0.9587], ["O", 0.3494, 0.6661, 0.9584], ["O", 0.5945, 0.1693, 0.7066], ["O", 0.3142, 0.1453, 0.9617], ["O", 0.919, 0.8348, 0.7768], ["La", 0.7159, 0.7234, 0.7447], ["O", 0.9759, 0.0018, 0.9599], ["O", 0.6644, 0.977, 0.6804], ["O", 0.4727, 0.9869, 0.8882], ["O", 0.6136, 0.3023, 0.9612], ["La", 0.7319, 0.3917, 0.8293], ["La", 0.0253, 0.3536, 0.7898], ["O", 0.2462, 0.4303, 0.8121], ["La", 0.3679, 0.0997, 0.864], ["O", 0.1585, 0.8373, 0.7346], ["O", 0.9804, 0.1221, 0.7906], ["O", 0.2374, 0.6803, 0.8762], ["Zr", 0.0839, 0.7336, 0.87], ["La", 0.2094, 0.1971, 0.6639], ["O", 0.0116, 0.2169, 0.6862], ["O", 0.8538, 0.8245, 0.904], ["O", 0.4956, 0.1778, 0.8203], ["La", 0.0802, 0.4407, 0.6515], ["O", 0.4899, 0.5333, 0.7675], ["La", 0.4303, 0.6598, 0.7993], ["O", 0.8262, 0.6621, 0.9588], ["Zr", 0.2878, 0.9318, 0.6517], ["O", 0.6939, 0.3696, 0.6326], ["O", 0.3206, 0.8278, 0.6839], ["O", 0.4716, 0.6526, 0.8479], ["La", 0.8582, 0.9557, 0.669], ["O", 0.1811, 0.3332, 0.6302], ["O", 0.9067, 0.6571, 0.8468], ["O", 0.4907, 0.5118, 0.635], ["La", 0.0181, 0.6827, 0.773], ["O", 0.7081, 0.1796, 0.926], ["O", 0.6355, 0.8528, 0.7739], ["La", 0.4608, 0.0735, 0.9374], ["O", 0.5123, 0.9048, 0.8305], ["O", 0.5784, 0.4542, 0.7041], ["La", 0.4761, 0.7514, 0.6636], ["O", 0.1499, 0.333, 0.9599], ["O", 0.4498, 0.9484, 0.7497], ["La", 0.3814, 0.4454, 0.7235], ["O", 0.5072, 0.7108, 0.7134], ["O", 0.866, 0.2125, 0.6325], ["O", 0.0017, 0.6331, 0.9077], ["O", 0.4866, 0.9806, 0.6341], ["O", 0.8637, 0.4556, 0.7864], ["O", 0.5406, 0.4482, 0.8346], ["La", 0.1708, 0.5523, 0.9289], ["O", 0.5167, 0.5284, 0.9631], ["O", 0.7364, 0.3462, 0.8768], ["O", 0.2187, 0.8438, 0.9606]]}, "definitions": "The barrier for holes is the channel's valence edge less the insulator's, and that for electrons is the insulator's conduction edge less the channel's. By our own rule, the glass's valence edge passes over one filled level for every 20 anions, which in oxides usually puts it 0.2 to 0.7 eV under the highest, and with nitrogen can put it further. Its conduction edge passes over up to as many empty levels that are spread over fewer than ten atoms.", "run_times": ["r²SCAN and HSE06 on the channel's crystal (4 atoms): 11 s on 16 vCPUs (Intel Xeon).", "melt, quench and vibrations of the glass with PET-MAD, 6 runs (92 atoms): 1,346 to 2,226 s each on 4 vCPUs (AMD EPYC).", "r²SCAN relaxation of the glass in the DFT code, 6 runs (92 atoms): 296 to 988 s each on 16 vCPUs (AMD EPYC, Intel Xeon).", "levels of the glass in the DFT code, once with HSE06 and twice with dielectric-dependent PBE0, 6 runs (92 atoms): 270 to 587 s each on 16 vCPUs (AMD EPYC, Intel Xeon).", "melt and quench of the insulator on the channel with PET-MAD, 10 runs (274 atoms): 1,052 to 1,967 s each on 16 vCPUs (AMD EPYC).", "r²SCAN relaxation of the stack in the DFT code, 10 runs (364 atoms): 692 to 1,546 s each on 16 vCPUs (AMD EPYC, Intel Xeon)."]}